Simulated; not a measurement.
{"formula": "KH2PO2", "space_group": "C2/c", "property": "electric field gradients and quadrupole couplings", "method": {"name": "r²SCAN", "program": "dft", "known_error": "In our tests on 74 crystals, 83 quadrupole couplings of various elements lay typically 10% from the measured ones, and within 25% four times in five, though small ones can be far off."}, "notes": ["The gradients are for atoms at rest. Vzz is the tensor's principal value of largest size. A coupling is the size of eQVzz/h, for the isotope's tabulated quadrupole moment Q (Stone, IAEA, INDC(NDS)-0833, 2021).", "Our tests had no ²H. Where water or a CH₃, NH₃ or NH₄ group turns, a measured coupling is an average, and can be far smaller.", "The remaining notes are on the crystal's structure and ground state.", "The gap in r²SCAN is typically 20 to 30% too narrow, by our tests."], "values": {"sites": {"K": {"Vzz_1e21_V_per_m2": 1.37, "asymmetry": 0.52, "Vzz_axis": "along b", "isotope": "39K", "quadrupole_coupling_size_MHz": 2.0, "highest_NQR_line_MHz": 1.04}, "H": {"Vzz_1e21_V_per_m2": 1.61, "asymmetry": 0.04, "isotope": "2H", "quadrupole_coupling_size_MHz": 0.111, "highest_NQR_line_MHz": 0.085}, "P": {"Vzz_1e21_V_per_m2": -1.43, "asymmetry": 0.11}, "O": {"Vzz_1e21_V_per_m2": 7.26, "asymmetry": 0.2, "isotope": "17O", "quadrupole_coupling_size_MHz": 4.49, "highest_NQR_line_MHz": 1.34}}}, "structure": {"cell": {"a": 7.325, "b": 7.235, "c": 7.164, "beta": 117.08}, "sites": [["K", "4e", 0, 0.1428, 0.25], ["H", "8f", 0.1331, 0.4457, 0.9064], ["P", "4e", 0, 0.6781, 0.25], ["O", "8f", 0.1216, 0.2143, 0.6643]], "relaxed_in": "r²SCAN", "starting_structure": "a measured one from the Crystallography Open Database"}, "ground_state": {"method": "r²SCAN", "program": "dft", "energy_above_hull_meV_per_atom": 35, "magnetic_order": "none"}, "run_times": {"this_property": ["r²SCAN single point with electric field gradients (12 atoms, 243 k-points): 9 s on 4 vCPUs (AMD EPYC)."]}}